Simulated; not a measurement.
{"formula": "CaGeO3", "space_group": "P-1", "property": "point defect", "of": {"defect": "O vacancy", "site": ["O", "2i", 0.2594, 0.3197, 0.2707]}, "method": {"name": "HSE06 supercell at one k-point, with the atoms relaxed from where r²SCAN left them after a search in PBEsol, and corrected for its size, with r²SCAN's changes of energy in a larger supercell of 150 atoms", "program": "VASP 6.6.1, with our DFT code for the band gap and the permittivities, and pydefect 0.10.1 for the correction", "known_error": "Seven anion vacancies' levels were 0.5 eV from measured ones on average; those tests had no larger supercell and no relaxation in the hybrid."}, "notes": ["An element's sites are numbered in the order in which the structure lists them.", "The remaining notes are on the crystal's structure and ground state.", "A real form can lie above another if it is made at high pressure or temperature. DFT can also misrank two forms, as r²SCAN puts rutile above anatase, and hcp Co above bcc.", "The gap in r²SCAN is typically 20 to 30% too narrow, by our tests."], "caution": "Some of these results are doubtful; see the notes after them.", "structure": {"cell": {"a": 7.301, "b": 7.543, "c": 8.135, "alpha": 103.48, "beta": 94.69, "gamma": 90.11}, "sites": [["Ca", "2i", 0.0305, 0.2536, 0.0124], ["Ca", "2i", 0.2586, 0.9268, 0.7078], ["Ca", "2i", 0.2613, 0.426, 0.7084], ["Ge", "2i", 0.2221, 0.5558, 0.3223], ["Ge", "2i", 0.2251, 0.1063, 0.3184], ["Ge", "2i", 0.4466, 0.7738, 0.0945], ["O", "2i", 0.026, 0.5735, 0.192], ["O", "2i", 0.0278, 0.0239, 0.1883], ["O", "2i", 0.2252, 0.6373, 0.538], ["O", "2i", 0.2304, 0.1267, 0.5321], ["O", "2i", 0.2594, 0.3197, 0.2707], ["O", "2i", 0.2892, 0.7257, 0.9194], ["O", "2i", 0.3165, 0.2292, 0.904], ["O", "2i", 0.4186, 0.6296, 0.2387], ["O", "2i", 0.421, 0.9969, 0.2261]], "relaxed_in": "r²SCAN", "starting_structure": "a measured one from the Crystallography Open Database"}, "values": {"host_band_gap_eV": 5.49, "stable_charges": [2, 0], "further_charges_may_be_stable": true, "transition_levels": [{"charges": "+2/0", "above_valence_band_eV": 1.56, "below_conduction_band_eV": 3.93}]}, "ground_state": {"method": "r²SCAN", "program": "our DFT code", "energy_above_hull_meV_per_atom": 12, "magnetic_order": "none"}, "notes_on_the_results": {"notes": ["Charges from +2 to 0 were calculated, in a supercell of 60 atoms whose images lie 9.7 Å apart. There, at one mean-value k-point, away from Γ, VASP relaxed 17 defect structures with PBEsol, and then, with r²SCAN, the best at each charge that the defect held. A relaxation stops, often at its first step in the second functional, once it is predicted to gain under 4 meV more in the first or 8 meV in the second, and that gain is counted. One that runs out of steps may have up to 50 meV left. The size correction (after Kumagai and Oba) uses a static permittivity of 7.3 to 8.2 by axis. Each of three sites of O had its own search through the charges. The numbers here are for the site O5, on which the defect costs least in r²SCAN, to within 0.1 eV, in mid-gap. Of the nine sites that O has, only three were calculated.", "VASP then relaxed the perfect cell and three of the defect's structures in HSE06, on the same lattice. The perfect cell's atoms moved by up to 0.02 Å, which gained 0.04 eV, and the defect's structures were given the same moves beforehand. The valence-band top is the perfect cell's highest level, moved by r²SCAN's step from its k-point to the true top. The gap of 5.49 eV is HSE06's by our DFT code on r²SCAN's structure, plus the 0.07 eV by which relaxing widened it at the cell's k-point.", "With r²SCAN, VASP also relaxed the states that are stable or nearly so in a larger supercell, of 150 atoms whose images lie 12.3 Å apart, and corrected them likewise. That changed their energies by +0.02 eV at +2, +0.01 eV at +1 and −0.04 eV at 0. HSE06 wasn't run in that cell, and its energies at those charges are given the same changes.", "As the Fermi level rises through the gap, the defect's charge goes from +2 to 0. (+2/0) lies 1.56 eV above the valence-band top and 3.93 eV below the conduction-band bottom. It takes more than one electron at once (negative U), and there the charge +1 lies 0.22 eV higher. No negative state was found to be stable in the gap.", "Counting from the valence-band top, the study from r²SCAN's energies, in HSE06's gap of 5.42 eV on r²SCAN's structure, has (+2/0) at 1.49 eV.", "At a charge of +2, its 2 nearest Ge (at first 1.76 Å away) move about 0.35 Å outwards. At a charge of 0, its 2 nearest Ge (at first 1.76 Å away) move about 0.4 Å inwards.", "The defect's own relaxation in HSE06 gained 0.01 eV at +2, 0.01 eV at +1 and 0.01 eV at 0.", "The following capture's numbers are only for information, and aren't settled, since one of its two states isn't counted as stable. At a charge of +2 the defect can capture an electron from the conduction-band bottom, which frees 3.71 eV. The atoms then move, by 7.0 amu^½ Å in mass-weighted distance, and give 2.34 eV to phonons, so the emission peaks at 1.37 eV. Of that relaxation, 0.43 eV is the correction for the cell's size, mostly for the ions' polarisation beyond it. The motion and its forces are only those within the cell. By the forces that set off that motion, the phonons' mean energy is 36 meV, and so the Huang–Rhys factor is 64. That makes the band 0.69 eV wide at half its height in the cold, and 0.88 eV at 300 K. The two states' parabolas cross 0.20 eV up, which is the classical barrier to capture without light. Any error in HSE06's gap passes into these energies. This capture is at the level (+2/+1), 1.78 eV above the valence-band top and 3.71 eV below the conduction-band bottom. That isn't among the levels above, since the state at a charge of +1 misses being stable by 0.22 eV where it comes nearest. In that state, with one unpaired electron and 85% of the atoms' spin on two Ge and four O, its 2 nearest Ge (at first 1.76 Å away) move about 0.2 Å inwards.", "No run was made at a negative charge, since the search stops where PBEsol shows no level of the defect's own for more electrons, so such a state isn't ruled out.", "The levels on the other sites are only for information, and are from r²SCAN's energies in the first supercell, counted from HSE06's valence-band top. On O3 it costs 0.14 eV more in mid-gap, and has (+2/0) at 2.50 eV. On O1 it costs 0.60 eV more in mid-gap, and has (+2/+1) at 1.49 eV; (+1/0) at 2.08 eV. Another site is within 0.1 eV of the cheapest somewhere in the gap, and its donor and deepest levels may differ from the reported site's by over 0.25 eV, so the real crystal may have both sites' levels.", "HSE06 often makes so wide a gap too narrow, by a few tenths of an eV or, in the widest, by over 2 eV, so levels may lie further from one edge or both than is given, and one just inside the true gap may be missed.", "The remaining notes are on the crystal's structure and ground state.", "The crystal lies 12 meV per atom above another structure of this formula, one from the Materials Project in space group I4_1/a."]}, "run_times": {"this_property": ["Our DFT code, r²SCAN single point (30 atoms, 24 k-points): 8 s on 16 vCPUs (AMD EPYC).", "Our DFT code, HSE06 single point with band energies (30 atoms, 18 k-points, bands at 6 k-points): 3.8 min on 16 vCPUs (AMD EPYC).", "Our DFT code, r²SCAN single point with band energies (30 atoms, 48 k-points, bands at 4 k-points): 12 s on 16 vCPUs (AMD EPYC).", "Our DFT code, r²SCAN DFPT Γ-point phonons, permittivity and Born charges with their ground state (30 atoms, 24 k-points, further k-points of its own for the field's response): 2.0 min on 16 vCPUs (AMD EPYC).", "pydefect, finite-size charge corrections, 24 runs: 2 to 4 s each on 4 vCPUs, summing to 63 s.", "Its runs, timed or not, include those on the perfect crystal, and the semilocal search for the defect's structures."]}}